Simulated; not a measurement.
{"formula": "SrMo2H8", "space_group": "Cm", "property": "relaxed structure and formation energy", "method": {"name": "r²SCAN", "program": "dft", "known_error": "On compounds other than oxides and halides in our tests, it missed measured formation enthalpies by 0.06 eV per atom and volumes by 1.6% on average. Its competing phases and elements may have used any of our builds. Put on one zero, their energies agreed within 0.13 meV per atom in nine of ten, but about one magnetic run in fifty ended in another state."}, "notes": ["The hull is built from a list of measured and predicted phases of these elements, in the same method. Most of those were relaxed by a learned potential and then loosely by DFT, which in a few left the potential's cell as it was.", "In our tests the cohesive energies of 22 transition metals missed by 0.4 eV per atom on average, and a compound carries its elements' errors in proportion.", "The states at the Fermi level are averaged over about 0.1 eV.", "The formation energy leaves out zero-point energy, which matters with so much hydrogen.", "A label such as H1 counts that element's sites, in the structure's order.", "The formation energy is relative to fcc Sr (ferromagnetic in r²SCAN, unlike the real metal; the moments lower that metal by about 8 meV per Sr atom), bcc Mo and H₂ molecules.", "Our list of phases has no other structure of this formula, so none was compared."], "structure": {"cell": {"a": 4.722, "b": 8.796, "c": 5.052, "beta": 90.61}, "sites": [["Sr", "2a", 0, 0, 0], ["Mo", "4b", 0.0185, 0.319, 0.4871], ["H", "2a", 0.4177, 0, 0.3241], ["H", "2a", 0.5623, 0, 0.7], ["H", "4b", 0.0119, 0.3162, 0.1462], ["H", "4b", 0.2073, 0.188, 0.7085], ["H", "4b", 0.3874, 0.3678, 0.3984]], "relaxed_in": "r²SCAN", "before_relaxation": {"source": "a calculated one from the Alexandria database", "space_group": "Cm", "cell": {"a": 4.775, "b": 8.725, "c": 4.941, "beta": 90.93}, "sites": [["Sr", "2a", 0, 0, 0], ["Mo", "4b", 0.0233, 0.3203, 0.491], ["H", "2a", 0.4103, 0, 0.3181], ["H", "2a", 0.5617, 0, 0.7088], ["H", "4b", 0.0214, 0.3132, 0.1393], ["H", "4b", 0.2147, 0.1876, 0.7141], ["H", "4b", 0.3903, 0.3702, 0.4073]]}}, "values": {"formation_energy_eV_per_atom": -0.126, "energy_above_hull_meV_per_atom": 55, "cohesive_energy_eV_per_atom": 3.01, "band_gap_eV": 0.0, "states_at_fermi_level_per_eV_per_atom": 0.16, "unenhanced_sommerfeld_coefficient_mJ_per_K2_per_mol_of_atoms": 0.38, "density_g_per_cm3": 4.55, "volume_Å3_per_atom": 9.54, "magnetic_order": "none", "dimensions_of_bonding": 3, "is_polar": true, "nearest_neighbours_Å": {"Mo–H": 1.72, "Sr–H": 2.39}, "neighbours": {"Sr": "13 H (6 at 2.39 to 2.55 and 7 at 2.88 to 3.07 Å)", "Mo": "7 H at 1.72 to 1.93 Å", "H1 and H2": "2 Mo at 1.85 to 1.93 Å (111 to 119° apart) and 1 Sr at 2.55 Å", "H3": "1 Mo at 1.72 Å and 3 Sr (1 at 2.88, 1 at 2.92 and 1 at 2.99 Å)", "H4 and H5": "2 Mo at 1.81 to 1.86 Å (92 to 93° apart) and 1 Sr at 2.39 to 2.43 Å"}, "shortest_distances_of_other_pairs_Å": {"Mo–Mo": 2.65, "Sr–Mo": 3.73}, "lowest_mixture_of_other_formulas": [{"formula": "Mo4H5", "space_group": "P-3m1", "share_of_atoms": 0.409, "formation_energy_eV_per_atom": 0.0, "structure_is_from": "our own calculations"}, {"formula": "H2", "share_of_atoms": 0.318}, {"formula": "SrH2", "space_group": "Pnma", "share_of_atoms": 0.273, "formation_energy_eV_per_atom": -0.661, "structure_is_from": "the Materials Project"}], "energy_above_that_mixture_meV_per_atom": 55}, "notes_on_the_results": {"notes": ["DFT reaches this structure both by itself and after a learned potential has taken the relaxation's first steps. No distortion of lower symmetry was looked for, except any that an order of spins or orbitals brings, so the crystal may be unstable against one.", "Through its 13 H, Sr shares faces with 2 Sr, edges with 4 Sr and 8 Mo, and corners with 4 Mo. Through its 7 H, Mo shares edges with 4 Sr and 3 Mo, and corners with 2 Sr.", "No lower state came from starting with parallel or opposed spins."]}, "run_times": {"relaxation_and_ground_state": ["The learned potential PET-MAD, first guess at the structure, which DFT may not use (11 atoms): 18 s on 4 vCPUs (AMD EPYC).", "r²SCAN single point, 4 runs (11 atoms): from 11 s (300 k-points, light settings) to 22 s (90 k-points, spin-polarised) on 4 vCPUs (Intel Xeon), summing to 64 s.", "r²SCAN single point, 8 runs: from 9 s (11 atoms, 300 k-points, spin-polarised, light settings) to 24 s (22 atoms, 160 k-points, spin-polarised, light settings) on 16 vCPUs (Intel Xeon), summing to 1.9 min.", "r²SCAN relaxation, 2 runs (11 atoms): 7 s (144 k-points, 6 steps) and 27 s (384 k-points, 14 steps) on 16 vCPUs (Intel Xeon).", "r²SCAN single point with band energies (11 atoms, 432 k-points, bands at 603 k-points): 17 s on 16 vCPUs (Intel Xeon).", "Together these used 50 vCPU-minutes."]}}